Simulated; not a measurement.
{"formula": "ZnInAlO4", "space_group": "Cmcm", "property": "Seebeck coefficient against doping and temperature", "of": {"carriers": "holes"}, "method": {"name": "Boltzmann equation at a constant relaxation time, on HSE06's bands with spin–orbit coupling, as our own script fitted them to its levels and r²SCAN's", "program": "The DFT code and BoltzTraP2 26.3.1"}, "notes": ["BoltzTraP2 interpolated the bands from 209 k-points that symmetry leaves distinct, and misses further points near the edges by about 1 meV.", "Each mass is that of one parabolic band with as many holes and the same conductivity or Seebeck coefficient.", "While one sign of carrier conducts, the coefficient depends on how the relaxation time changes with energy, and not on its length. The second set of values has scattering in proportion to the density of states, which in doped crystals missed measurements by more, nearly always falling short, and sometimes had the wrong sign.", "Doping only moves the Fermi level in the static crystal's bands, which is crude at 10²¹ per cm³. Phonon drag and polarons are left out, and whether the crystal can be so doped or so heated isn't calculated.", "The remaining notes are on the crystal's structure and ground state.", "The gap of an oxide of Zn, Cd, In or tetravalent Sn in r²SCAN is often half the real one."], "caution": "Some of these results are doubtful; see the notes after them.", "values": {"net_doping_per_cm3": [1e+18, 1e+19, 1e+20, 1e+21], "seebeck_coefficient_microvolt_per_K": {"300 K": [610, 412, 223, 88], "600 K": [719, 521, 326, 154], "900 K": [778, 580, 383, 198]}, "seebeck_coefficient_with_scattering_by_density_of_states_microvolt_per_K": {"300 K": [545, 348, 163, 37], "600 K": [644, 446, 253, 93], "900 K": [708, 510, 314, 140]}, "seebeck_coefficient_by_axis_microvolt_per_K": {"a": {"300 K": [614, 417, 228, 94], "600 K": [728, 530, 335, 163], "900 K": [789, 590, 394, 207]}, "b": {"300 K": [588, 390, 199, 35], "600 K": [659, 460, 263, 71], "900 K": [699, 501, 304, 110]}, "c": {"300 K": [602, 404, 215, 77], "600 K": [699, 501, 306, 130], "900 K": [746, 548, 351, 161]}}, "conductivity_over_relaxation_time_1e18_per_ohm_m_s": {"300 K": [0.016, 0.16, 1.6, 14], "600 K": [0.014, 0.14, 1.4, 13], "900 K": [0.013, 0.13, 1.3, 12]}, "conductivity_over_relaxation_time_by_axis_1e18_per_ohm_m_s": {"a": {"300 K": [0.035, 0.35, 3.5, 33], "600 K": [0.033, 0.33, 3.3, 32], "900 K": [0.032, 0.32, 3.2, 31]}, "b": {"300 K": [0.0046, 0.046, 0.43, 2.6], "600 K": [0.003, 0.03, 0.29, 1.8], "900 K": [0.002, 0.02, 0.19, 1.3]}, "c": {"300 K": [0.008, 0.08, 0.77, 6.1], "600 K": [0.0065, 0.065, 0.63, 5.3], "900 K": [0.0052, 0.052, 0.51, 4.5]}}, "fermi_level_below_the_valence_band_top_eV": {"300 K": [-0.12, -0.06, 0.01, 0.13], "600 K": [-0.3, -0.18, -0.05, 0.1], "900 K": [-0.5, -0.32, -0.14, 0.06]}, "conductivity_mass_in_electron_masses": {"300 K": [1.8, 1.8, 1.8, 2.0], "600 K": [2.0, 2.0, 2.0, 2.2], "900 K": [2.2, 2.2, 2.2, 2.3]}, "seebeck_mass_in_electron_masses": {"300 K": [2.5, 2.5, 2.5, 3.1], "600 K": [2.9, 2.9, 2.9, 3.2], "900 K": [3.0, 3.0, 3.0, 3.1]}, "highest_power_factor_over_relaxation_time_1e10_W_per_m_K2_s": {"300 K": 11, "600 K": 31, "900 K": 48}, "doping_at_that_power_factor_per_cm3": {"300 K": 1e+21, "600 K": 1e+21, "900 K": 1e+21}, "seebeck_coefficient_at_that_power_factor_microvolt_per_K": {"300 K": 88, "600 K": 154, "900 K": 198}, "with_a_coefficient_of_at_least_100_microvolt_per_K": {"highest_power_factor_over_relaxation_time_1e10_W_per_m_K2_s": {"300 K": 10}, "doping_at_that_power_factor_per_cm3": {"300 K": 7e+20}, "seebeck_coefficient_at_that_power_factor_microvolt_per_K": {"300 K": 100}}, "gap_of_these_bands_eV": 3.34}, "structure": {"cell": {"a": 5.771, "b": 8.797, "c": 6.348}, "sites": [["Zn", "4c", 0, 0.3353, 0.25], ["In", "4a", 0, 0, 0], ["Al", "4c", 0, 0.6494, 0.25], ["O", "8f", 0, 0.2409, 0.5213], ["O", "8g", 0.2355, 0.5143, 0.25]], "relaxed_in": "r²SCAN", "starting_structure": "a calculated one from the Alexandria database"}, "ground_state": {"method": "r²SCAN", "program": "dft", "energy_above_hull_meV_per_atom": 92, "magnetic_order": "none"}, "notes_on_the_results": {"notes": ["The bands are r²SCAN's, corrected by a fit to HSE06's own levels at 42 k-points. Near the edges the fit misses a point that is left out of it by about 2 meV, on average.", "The bands have a gap of 3.34 eV, against a gap of 2.23 eV in r²SCAN with spin–orbit coupling.", "Within 0.3 eV of their top, the valence bands have maxima at the zone-boundary point k = (0, 1, 0) (one valley). Here k is in the reciprocal axes of the conventional cell. Valleys with a barrier of under 15 meV between them count as one.", "The values without an axis are for grains of all orientations side by side. It can conduct under 5% as well along b as it does at best, so the coefficient there is of little use.", "The highest power factor is sought among the dopings of 10¹⁷ to 10²¹ per cm³ that give the coefficient the carriers' own sign, and leave the Fermi level within 0.5 eV of the gap. At 300, 600 and 900 K it is still rising at one of those limits. At 300 K its coefficient is under 100 μV/K in size, so the carriers' own conduction of heat would leave a poor thermoelectric."], "on_the_method": {"known_error": "In our only tests with gaps over 1 eV in r²SCAN, on three oxides and TiCoSb, whose gaps reach 2.2 eV, it fell short of all 14 measured coefficients, typically by a third."}}, "run_times": {"this_property": ["r²SCAN+SOC single point with band energies, 6 runs (14 atoms, 60 k-points): from 8 s (bands at 12 k-points) to 22 s (bands at 77 k-points) on 16 vCPUs (AMD EPYC), summing to 80 s.", "Gaussian-process model of a hybrid's correction to the bands, 3 runs: 1 to 2 s each on 4 vCPUs (AMD EPYC), summing to 4 s.", "HSE06+SOC single point with band energies, 2 runs (14 atoms, 36 k-points, light settings): 85 s (bands at 18 k-points) and 88 s (bands at 12 k-points) on 16 vCPUs (AMD EPYC).", "BoltzTraP2, band interpolation and Boltzmann transport (14 atoms, 7 bands, 209 irreducible k-points): 5 s on 4 vCPUs (AMD EPYC).", "BoltzTraP2, band interpolation and search for valleys (14 atoms, 7 bands, 209 irreducible k-points): 2 s on 4 vCPUs (AMD EPYC).", "Together these used 68 vCPU-minutes."]}}